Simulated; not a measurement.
{"material": "amorphous Si₆₀Al₄₀ oxynitride with 5% N", "nominal_atomic_percent": {"Al": 14.51, "N": 3.19, "O": 60.53, "Si": 21.77}, "how_its_cells_were_made": "The learned potential PET-MAD-S 1.6 cooled 6 melts of about 102 atoms (starting temperature 3300 to 4300 K) at 74 to 95 K/ps, with its pressure corrected to DFT's, to 45% of their starting temperature, and then to 300 K in a few ps. VASP, in r²SCAN+rVV10 without spin, then relaxed each glass's atoms and volume at 0 K. Springs kept the hot anions from pairing. So fast a quench leaves more disorder than a real glass has, and the composition may really crystallise or unmix.", "cell": "Number 1 of 6. One cell's values scatter about the glass's.", "atoms_in_the_cell": {"Al": 15, "N": 3, "O": 62, "Si": 22}, "structure": {"method": "A learned potential's quench, last relaxed in r²SCAN+rVV10 by our DFT code.", "cubic_cell_side_angstrom": 11.127, "positions_angstrom": {"Al": [[2.63, 9.33, 11.11], [3.34, 3.06, 5.13], [5.51, 1.98, 7.22], [4.87, 4.71, 2.7], [11.06, 3.33, 9.75], [0.66, 3.31, 7.09], [1.53, 7.16, 10.14], [2.34, 9.1, 7.94], [7.0, 2.02, 10.44], [0.65, 0.63, 8.62], [6.68, 5.62, 6.82], [3.16, 9.9, 4.51], [9.7, 5.88, 6.12], [6.42, 9.92, 4.01], [1.38, 5.54, 6.13]], "N": [[4.34, 9.47, 0.56], [10.06, 0.41, 8.18], [5.25, 6.64, 5.94]], "O": [[1.44, 8.06, 0.56], [3.74, 2.11, 6.7], [6.93, 6.31, 8.43], [7.86, 8.97, 4.13], [1.04, 6.97, 2.8], [7.03, 9.05, 0.46], [8.6, 10.76, 1.73], [10.98, 0.53, 1.56], [5.71, 7.12, 10.65], [4.55, 6.38, 3.17], [3.14, 2.14, 3.68], [2.35, 5.68, 10.32], [9.53, 9.02, 8.92], [3.85, 4.27, 8.77], [3.86, 3.75, 1.72], [4.28, 1.14, 1.41], [1.82, 8.84, 4.51], [8.98, 4.53, 1.96], [4.36, 4.39, 4.59], [3.6, 8.72, 6.82], [5.24, 0.24, 7.5], [6.5, 4.32, 2.67], [8.66, 1.94, 6.34], [6.06, 10.56, 2.36], [1.33, 3.82, 8.76], [10.63, 9.04, 1.98], [6.28, 8.98, 6.9], [9.22, 9.8, 6.32], [7.55, 0.14, 4.75], [8.17, 5.98, 10.9], [6.12, 4.59, 10.19], [2.75, 0.01, 5.6], [4.93, 9.26, 4.75], [10.28, 4.31, 10.84], [10.34, 6.59, 1.04], [1.24, 1.62, 7.19], [1.77, 10.81, 11.09], [10.33, 2.94, 8.17], [10.93, 4.7, 6.48], [9.7, 7.12, 7.26], [6.16, 2.11, 5.58], [5.54, 9.4, 9.33], [7.53, 2.67, 0.87], [11.11, 7.01, 9.48], [5.56, 2.29, 9.2], [0.67, 8.8, 7.65], [0.5, 1.64, 10.2], [8.09, 5.38, 5.86], [2.61, 6.36, 4.94], [8.11, 2.19, 9.1], [2.14, 6.02, 7.66], [8.09, 2.5, 3.63], [7.62, 10.7, 8.24], [1.88, 2.09, 1.28], [2.32, 10.95, 8.22], [5.98, 3.98, 7.43], [0.23, 6.7, 5.24], [6.72, 0.4, 11.03], [1.96, 3.84, 5.89], [2.6, 8.48, 9.56], [10.02, 10.64, 3.91], [3.38, 10.38, 2.88]], "Si": [[4.43, 10.68, 1.74], [10.57, 7.92, 8.29], [0.23, 7.66, 1.61], [7.21, 10.54, 1.02], [2.69, 0.84, 6.92], [9.41, 5.33, 0.6], [7.63, 1.84, 5.05], [4.26, 6.03, 4.72], [8.8, 10.08, 4.83], [9.14, 1.84, 7.93], [5.38, 3.89, 8.95], [3.3, 2.3, 2.08], [1.38, 7.35, 4.31], [9.12, 10.2, 7.92], [6.81, 6.08, 10.01], [1.03, 0.97, 0.53], [2.46, 5.01, 8.88], [5.63, 8.73, 10.8], [10.1, 10.52, 2.28], [7.76, 3.46, 2.25], [5.01, 8.29, 6.19], [6.13, 10.14, 8.04]]}}, "density": {"method": "The volume that VASP's r²SCAN+rVV10 gave after the learned potential's quench.", "known_error": "It was 4% from the measured density (root mean square) in 45 oxide glasses and dense films.", "g_per_cm3": 2.48}, "thermal_conductivity": {"method": "Calculated by the harmonic theory of Allen and Feldman, in r²SCAN+rVV10 without spin, by our plane-wave PAW DFT code. That relaxed the cell's atoms again at its volume, to 0.003 eV/Å, and found its force constants by perturbation theory, at 500 eV and Γ. They were interpolated to 4×4×4 wavevectors, with the long-ranged forces of the Born charges. A mode's diffusivity sums its couplings to the others by the heat flux, and we gave that sum's delta function a Gaussian's standard deviation of 1.5 meV, which is four spacings of the lower half of the modes. The modes have Bose–Einstein statistics, and the structure is frozen at every temperature. Anharmonicity, the long free paths of sound waves, any electrons' heat and a film's interfaces are left out.", "known_error": "It usually reads low, and it failed its check on films. For about 55 bulk oxide glasses at room temperature, it gave a median 0.8 of the measured value, and 0.65 to 1.1 for eight in ten. About a quarter of those were measured as diffusivities, which we multiplied by our own heat capacities. For 19 oxide and nitride films the median was 0.8 too, but that range was 0.5 to 1.6, and it predicted the changes between one laboratory's films no better than assuming none. In–Zn and In–Ga–Zn oxides read 0.45 to 0.75, and no oxide of Hf or Zr could be checked. Other temperatures are nearly unchecked, and the cold values can be much lower still, as Si₃N₄'s was at 100 K.", "at_300_k_w_per_m_k": 1.04, "along_x_y_and_z_at_300_k_w_per_m_k": [1.03, 1.04, 1.05], "by_temperature_w_per_m_k": {"100 K": 0.499, "150 K": 0.709, "200 K": 0.856, "250 K": 0.961, "300 K": 1.04, "400 K": 1.14, "500 K": 1.2, "600 K": 1.24}}, "dielectric_response": {"method": "Perturbation theory in r²SCAN+rVV10 by our DFT code, on a shifted 2×2×2 mesh, with the ions' part from the harmonic modes at Γ. One soft mode can dominate that part in a cell.", "known_error": "These weren't themselves checked against measurements. In 356 oxide cells both constants were a median 2% above those of a method in VASP, whose static constant erred by about 25% against measured oxides. That one was 1.6 to 1.8 times too high for five of nine films with much La or Zr, and only 0.4 to 0.6 of the four highest measured constants, those of Nb₂O₅, SrTa₂O₆, LaLuO₃ and a bismuth borate.", "electronic_dielectric_constant": 2.39, "static_dielectric_constant": 5.29, "mean_born_charges_e": {"Al": 2.69, "N": -1.99, "O": -1.68, "Si": 3.18}}, "run_times": ["r²SCAN+rVV10 relaxation, perturbation theory with a field and Allen–Feldman sums in our DFT code (102 atoms): 433 s on 16 vCPUs (AMD EPYC)."]}